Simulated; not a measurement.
{"formula": "YBe2B4O8(BO3)", "space_group": "Pna2_1", "property": "refractive index and optical absorption", "method": {"name": "r²SCAN by independent particles, moved to HSE06's gap, without excitons, local fields, phonons or spin–orbit coupling", "program": "dft", "known_error": "In our tests on 54 crystals with direct gaps over 1.2 eV, it missed the refractive index measured below the gap by 3% on average, while Abbe numbers were about a quarter too high, and absorption near the edge was often only half the measured."}, "notes": ["The onsets share the error of HSE06's gap. In our tests on 19 crystals other than halides to which it gave over 6 eV, HSE06 missed the measured gap, mostly an edge of absorption, by 0.65 eV on average, and was usually too narrow.", "The remaining notes are on the crystal's structure and ground state.", "The gap in r²SCAN is typically 20 to 30% too narrow, by our tests."], "structure": {"cell": {"a": 25.601, "b": 4.331, "c": 6.664}, "sites": [["Y", "4a", 0.0805, 0.1363, -0.0005], ["Be", "4a", 0.2067, 0.3364, 0.1381], ["Be", "4a", 0.2092, 0.8339, 0.9144], ["B", "4a", 0.002, 0.4634, 0.4078], ["B", "4a", 0.0566, 0.9754, 0.4282], ["B", "4a", 0.1292, 0.8552, 0.658], ["B", "4a", 0.1303, 0.6268, 0.3273], ["B", "4a", 0.2483, 0.8219, 0.2789], ["O", "4a", 0.0094, 0.78, 0.4399], ["O", "4a", 0.0429, 0.2785, 0.3472], ["O", "4a", 0.0474, 0.6296, 0.9399], ["O", "4a", 0.0827, 0.0083, 0.6217], ["O", "4a", 0.0924, 0.8441, 0.2797], ["O", "4a", 0.146, 0.4211, 0.1882], ["O", "4a", 0.1502, 0.6493, 0.5213], ["O", "4a", 0.1504, 0.9158, 0.8399], ["O", "4a", 0.2166, 0.9711, 0.1437], ["O", "4a", 0.2204, 0.4721, 0.9125], ["O", "4a", 0.248, 0.5069, 0.28]], "relaxed_in": "r²SCAN", "starting_structure": "a measured one from the Crystallography Open Database"}, "values": {"refractive_index_at_long_wavelengths": 1.63, "electronic_permittivity": 2.67, "refractive_index_at_589_nm": 1.64, "refractive_index_at_589_nm_by_polarisation": {"along a": 1.65, "along b": 1.65, "along c": 1.64}, "birefringence_at_long_wavelengths": 0.016, "birefringence_at_589_nm": 0.017, "abbe_number": 79, "onset_of_direct_absorption_at_1_per_μm_eV": 7.7, "onset_above_band_gap_eV": 0.45, "onset_of_direct_absorption_at_10_per_μm_eV": 8.48, "direct_absorption_at_589_nm_per_μm": 0, "efficiency_of_an_ideal_solar_cell_0.5_μm_thick_by_direct_absorption_percent": 0.0}, "ground_state": {"method": "r²SCAN", "program": "dft", "energy_above_hull_meV_per_atom": 0, "magnetic_order": "none"}, "notes_on_the_results": {"notes": ["Every transition is moved up by 1.26 eV, which makes the least direct gap 7.27 eV, as in HSE06. That is also its band gap, to within 0.02 eV.", "The transition across r²SCAN's least direct gap, at Γ, is weak: its Kane energy 2|p|²/m is 0.01 eV, as a mean over polarisations (0.04 along a, 0.00 along b and 0.00 along c). That is summed over the 2 transitions within about 0.03 eV of the lowest. The first transition at that point whose mean Kane energy is 1 eV or more lies 1.34 eV higher.", "Direct absorption that is under 1 per μm, but can still matter in a thick piece, begins at the least direct gap of 7.27 eV.", "Some polarisation reaches 1 per μm at 7.60 eV, and at 7.78 eV all of them do, a spread of 0.18 eV. By axis, it is first reached at 7.78 eV along a, 7.60 eV along b and 7.73 eV along c.", "Up to 14 eV, the mean ε₂, smoothed by 0.1 eV, has a peak of 3.3 at 10.9 eV."]}, "run_times": {"this_property": ["HSE06 single point with band energies (76 atoms, 15 k-points, bands at 8 k-points): 2.1 min on 32 vCPUs (Intel Xeon).", "r²SCAN single point with independent-particle optics (76 atoms, 30 k-points, 404 bands, k·p interpolation between the k-points): 2.7 min on 16 vCPUs (Intel Xeon).", "r²SCAN single point with independent-particle optics (76 atoms, 30 k-points, 1 k-point for the optics, 151 empty bands): 82 s on 16 vCPUs (Intel Xeon).", "Together these used 2.2 vCPU-hours."]}}